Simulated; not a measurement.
{"formula": "BaCa2Zn", "space_group": "I4/mmm", "property": "relaxed structure and formation energy", "method": {"name": "r²SCAN", "program": "dft", "known_error": "On alloys and other crystals with few anions or none in our tests, it missed measured formation enthalpies by 0.05 eV per atom and volumes by 1.5% on average. Its competing phases and elements may have used any of our builds. Put on one zero, their energies agreed within 0.13 meV per atom in nine of ten, but about one magnetic run in fifty ended in another state."}, "notes": ["A learned potential took the relaxation's first steps, and DFT finished it. No distortion of lower symmetry was looked for, except any that an order of spins or orbitals brings, so the crystal may be unstable against one.", "The hull is built from a list of measured and predicted phases of these elements, in the same method. Most of those were relaxed by a learned potential and then loosely by DFT, which in a few left the potential's cell as it was.", "The states at the Fermi level are averaged over about 0.1 eV.", "A label such as Ca1 counts that element's sites, in the structure's order.", "The formation energy is relative to bcc Ba, fcc Ca and hcp Zn.", "Our list of phases has no other structure of this formula, so none was compared."], "values": {"formation_energy_eV_per_atom": -0.088, "energy_above_hull_meV_per_atom": 40, "cohesive_energy_eV_per_atom": 2.01, "band_gap_eV": 0.0, "states_at_fermi_level_per_eV_per_atom": 0.85, "unenhanced_sommerfeld_coefficient_mJ_per_K2_per_mol_of_atoms": 2.0, "density_g_per_cm3": 3.07, "volume_Å3_per_atom": 38.26, "magnetic_order": "none", "dimensions_of_bonding": 3, "is_polar": false, "nearest_neighbours_Å": {"Ca–Zn": 3.29, "Ba–Zn": 3.38, "Ca–Ca": 3.92}, "neighbours": {"Ba": "4 Zn at 3.38 Å and 9 Ca (1 at 3.72, 4 at 3.92 and 4 at 4.12 Å)", "Ca1": "8 Ca (4 at 3.92 and 4 at 4.24 Å) and 4 Ba at 4.12 Å [cuboctahedron]", "Ca2": "4 Zn at 3.29 Å, 5 Ba (1 at 3.72 and 4 at 3.92 Å) and 4 Ca at 4.24 Å", "Zn": "4 Ca at 3.29 Å and 4 Ba at 3.38 Å"}, "shortest_distances_of_other_pairs_Å": {"Zn–Zn": 3.92}, "lowest_mixture_of_other_formulas": [{"formula": "Ca2Zn", "space_group": "I4/mmm", "share_of_atoms": 0.75, "formation_energy_eV_per_atom": -0.171, "structure_is_by_analogy": true}, {"formula": "Ba", "share_of_atoms": 0.25}], "energy_above_that_mixture_meV_per_atom": 40}, "structure": {"cell": {"a": 5.538, "c": 19.958}, "sites": [["Ba", "4e", 0, 0, 0.1525], ["Ca", "4c", 0, 0.5, 0], ["Ca", "4e", 0, 0, 0.3389], ["Zn", "4d", 0, 0.5, 0.25]], "relaxed_in": "r²SCAN", "before_relaxation": {"source": "a calculated one from the Alexandria database", "space_group": "I4/mmm", "cell": {"a": 5.552, "c": 19.759}, "sites": [["Ba", "4e", 0, 0, 0.1509], ["Ca", "4c", 0, 0.5, 0], ["Ca", "4e", 0, 0, 0.3421], ["Zn", "4d", 0, 0.5, 0.25]]}}, "notes_on_the_results": {"notes": ["The relaxed crystal is itself among the listed phases, one from Alexandria.", "No lower state came from starting with parallel or opposed spins."]}, "run_times": {"relaxation_and_ground_state": ["The learned potential PET-MAD, first guess at the structure, which DFT may not use (8 atoms): 19 s on 4 vCPUs (AMD EPYC).", "r²SCAN single point, 7 runs: from 10 s (8 atoms, 100 k-points, light settings) to 53 s (16 atoms, 50 k-points, spin-polarised, light settings) on 4 vCPUs (Intel Xeon), summing to 3.9 min.", "r²SCAN single point (16 atoms, 64 k-points, spin-polarised, light settings): 22 s on 16 vCPUs (Intel Xeon).", "r²SCAN relaxation (8 atoms, 147 k-points, 5 steps): 40 s on 4 vCPUs (Intel Xeon).", "r²SCAN relaxation (8 atoms, 392 k-points, 5 steps): 10 s on 16 vCPUs (Intel Xeon).", "r²SCAN single point with band energies (8 atoms, 147 k-points, bands at 87 k-points): 13 s on 16 vCPUs (Intel Xeon).", "Together these used 32 vCPU-minutes."]}}